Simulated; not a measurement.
{"formula": "Ba4Sb2O", "space_group": "I4/mmm", "property": "Seebeck coefficient against doping and temperature", "of": {"carriers": "electrons"}, "method": {"name": "Boltzmann equation at a constant relaxation time, on HSE06's bands with spin–orbit coupling, as our own script fitted them to its levels and r²SCAN's", "program": "The DFT code and BoltzTraP2 26.3.1", "known_error": "In our tests on 16 doped crystals with gaps under 1 eV in r²SCAN, it missed 66 measured coefficients by 20 μV/K in the median, and nine in ten by under 70. Our checks add no k-points between the lines that a note describes, so a value can occasionally be off by several times what they show, above all where many bands cross near an edge, as in a supercell."}, "notes": ["Each mass is that of one parabolic band with as many electrons and the same conductivity or Seebeck coefficient.", "The values without an axis are for grains of all orientations side by side.", "While one sign of carrier conducts, the coefficient depends on how the relaxation time changes with energy, and not on its length. The second set of values has scattering in proportion to the density of states, which in doped crystals missed measurements by more, nearly always falling short, and sometimes had the wrong sign.", "Doping only moves the Fermi level in the static crystal's bands, which is crude at 10²¹ per cm³. Phonon drag and polarons are left out, and whether the crystal can be so doped or so heated isn't calculated.", "The remaining notes are on the crystal's structure and ground state.", "Without spin–orbit coupling, a narrow gap in r²SCAN+rVV10 of a compound of Sb, Te, Hg or Tl can be too wide as well as too narrow.", "With spin–orbit coupling a gap in r²SCAN+rVV10 is usually too narrow, so it needn't be nearer the real one than the gap without."], "caution": "Some of these results are doubtful; see the notes after them.", "structure": {"cell": {"a": 5.247, "c": 18.236}, "sites": [["Ba", "4c", 0, 0.5, 0], ["Ba", "4e", 0, 0, 0.1704], ["Sb", "4e", 0, 0, 0.3623], ["O", "2a", 0, 0, 0]], "relaxed_in": "r²SCAN+rVV10", "starting_structure": "a calculated one from the Materials Project"}, "values": {"net_doping_per_cm3": [1e+18, 1e+19, 1e+20, 1e+21], "seebeck_coefficient_microvolt_per_K": {"300 K": [-329, -149, -44, null], "600 K": [-424, -233, -85, null], "900 K": [-477, -290, -126, null]}, "seebeck_coefficient_with_scattering_by_density_of_states_microvolt_per_K": {"300 K": [-279, -105, -15, null], "600 K": [-365, -176, -33, null], "900 K": [-414, -223, -56, null]}, "seebeck_coefficient_by_axis_microvolt_per_K": {"a": {"300 K": [-328, -148, -44, null], "600 K": [-423, -232, -86, null], "900 K": [-476, -290, -128, null]}, "c": {"300 K": [-336, -156, -44, null], "600 K": [-429, -237, -75, null], "900 K": [-478, -285, -110, null]}}, "conductivity_over_relaxation_time_1e18_per_ohm_m_s": {"300 K": [0.11, 1.1, 8.4, null], "600 K": [0.1, 0.98, 7.9, null], "900 K": [0.09, 0.87, 7.2, null]}, "conductivity_over_relaxation_time_by_axis_1e18_per_ohm_m_s": {"a": {"300 K": [0.15, 1.5, 11, null], "600 K": [0.14, 1.3, 11, null], "900 K": [0.12, 1.2, 9.6, null]}, "c": {"300 K": [0.035, 0.35, 3.0, null], "600 K": [0.033, 0.33, 2.7, null], "900 K": [0.029, 0.29, 2.3, null]}}, "undoped_seebeck_coefficient_microvolt_per_K": {"600 K": -132, "900 K": -141}, "undoped_seebeck_coefficient_with_scattering_by_density_of_states_microvolt_per_K": {"600 K": -465, "900 K": -364}, "undoped_seebeck_coefficient_by_axis_microvolt_per_K": {"a": {"600 K": -86, "900 K": -110}, "c": {"600 K": -718, "900 K": -513}}, "undoped_conductivity_over_relaxation_time_1e18_per_ohm_m_s": {"600 K": 0.00033, "900 K": 0.012}, "undoped_conductivity_over_relaxation_time_by_axis_1e18_per_ohm_m_s": {"a": {"600 K": 0.00046, "900 K": 0.017}, "c": {"600 K": 7.2e-05, "900 K": 0.0029}}, "undoped_carriers_of_each_sign_per_cm3": {"600 K": 1900000000000000.0, "900 K": 8.7e+16}, "fermi_level_above_the_conduction_band_bottom_eV": {"300 K": [-0.03, 0.05, 0.23, null], "600 K": [-0.13, 0.01, 0.22, null], "900 K": [-0.24, -0.06, 0.19, null]}, "conductivity_mass_in_electron_masses": {"300 K": [0.25, 0.26, 0.33, null], "600 K": [0.28, 0.29, 0.36, null], "900 K": [0.32, 0.32, 0.39, null]}, "seebeck_mass_in_electron_masses": {"300 K": [0.28, 0.28, 0.32, null], "600 K": [0.29, 0.29, 0.32, null], "900 K": [0.31, 0.31, 0.34, null]}, "highest_power_factor_over_relaxation_time_1e10_W_per_m_K2_s": {"300 K": 2.4, "600 K": 6.5, "900 K": 15}, "doping_at_that_power_factor_per_cm3": {"300 K": 1e+19, "600 K": 4e+19, "900 K": 6e+20}, "seebeck_coefficient_at_that_power_factor_microvolt_per_K": {"300 K": -134, "600 K": -139, "900 K": -78}, "with_a_coefficient_of_at_least_100_microvolt_per_K": {"highest_power_factor_over_relaxation_time_1e10_W_per_m_K2_s": {"900 K": 11}, "doping_at_that_power_factor_per_cm3": {"900 K": 8e+19}, "seebeck_coefficient_at_that_power_factor_microvolt_per_K": {"900 K": -139}}, "gap_of_these_bands_eV": 0.95}, "ground_state": {"method": "r²SCAN+rVV10", "program": "dft", "energy_above_hull_meV_per_atom": 0, "magnetic_order": "none"}, "notes_on_the_results": {"notes": ["The bands are r²SCAN's, corrected by a fit to HSE06's own levels at 40 k-points. Near the edges the fit misses a point that is left out of it by about 3 meV, on average.", "The bands have a gap of 0.95 eV, against a gap of 0.75 eV in r²SCAN with spin–orbit coupling.", "Within 0.3 eV of their bottom, the conduction bands have minima at the zone-boundary point k = (0, 0, 1) (one valley). Here k is in the reciprocal axes of the conventional cell. Valleys with a barrier of under 15 meV between them count as one. Where two bands cross, the interpolation can make the crossing look like a valley.", "The sums count the calculated bands' states within 1.2 eV of the band edges, with BoltzTraP2's limit on the Fermi function's argument (fd._FD_XMAX) set to 60. For the second set, our script finds the mean squared velocity at each energy in bins of 0.005 meV, on up to eight randomly shifted k-meshes.", "BoltzTraP2 interpolated the bands from 171 k-points that symmetry leaves distinct, and misses further points near the edges by about 1 meV. The crystal's lattice planes lie up to 9.1 Å apart, so each k-point near a band edge was put on a line of 12 across the zone, at right angles to those planes. As a check, the sums were repeated with lines of half as many, and with a Fourier series that is smoother from one line to the next, each time with other random shifts. That changes the given tables of Seebeck coefficients and conductivities by 1% or less, with a coefficient's size taken as at least 86 μV/K and at most 500.", "The undoped values hang on the gap, and the coefficient above all on the assumption that electrons and holes have the same relaxation time. At 600 and 900 K they hold only for a perfect crystal, since a real one's defects can outnumber so few carriers. At 300 K so few carriers cross the gap that they aren't given.", "A null Seebeck coefficient at one doping is where the Fermi level would lie over 0.5 eV beyond the gap, which wasn't calculated.", "The highest power factor is sought among the dopings of 10¹⁷ to 10²¹ per cm³ that give the coefficient the carriers' own sign, and leave the Fermi level within 0.5 eV of the gap. At 900 K it is still rising at one of those limits. At 900 K its coefficient is under 100 μV/K in size, so the carriers' own conduction of heat would leave a poor thermoelectric."]}, "run_times": {"this_property": ["r²SCAN single point, 2 runs (7 atoms): 7 s (36 k-points) and 10 s (147 k-points) on 4 vCPUs (AMD EPYC).", "r²SCAN single point with band energies, 4 runs (7 atoms, 36 k-points): from 7 s (bands at 12 k-points) to 15 s (bands at 50 k-points) on 4 vCPUs (AMD EPYC), summing to 37 s.", "r²SCAN+SOC single point with band energies, 4 runs (7 atoms, 36 k-points): from 9 s (bands at 20 k-points) to 47 s (bands at 95 k-points) on 16 vCPUs, summing to 80 s.", "r²SCAN+SOC single point with band energies, 5 runs (7 atoms, 36 k-points): from 11 s (bands at 6 k-points) to 19 s (bands at 7 k-points) on 4 vCPUs (AMD EPYC), summing to 78 s.", "Gaussian-process model of a hybrid's correction to the bands, 3 runs: 1 s each on 4 vCPUs (AMD EPYC), summing to 3 s.", "HSE06+SOC single point with band energies, 2 runs (7 atoms, 25 k-points, light settings): 1.7 min (bands at 15 k-points) and 1.8 min (bands at 19 k-points) on 16 vCPUs (AMD EPYC).", "BoltzTraP2, band interpolation and Boltzmann transport, 3 runs (7 atoms, 11 bands): from 16 s (171 irreducible k-points) to 19 s (122 irreducible k-points) on 4 vCPUs (Intel Xeon), summing to 52 s.", "BoltzTraP2, band interpolation and search for valleys (7 atoms, 11 bands, 82 irreducible k-points): 4 s on 4 vCPUs (Intel Xeon).", "Together these used 90 vCPU-minutes."]}}